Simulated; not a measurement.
{"formula": "La2MgIr2", "space_group": "Immm", "property": "Bader charges", "method": {"name": "r²SCAN, with Bader's analysis of the density", "program": "our DFT code", "known_error": "In our tests on over 100 crystals, our DFT code's and VASP's mean charges of an element differed by 0.01 e in the median, and by about 0.3 e at most, in perchlorates, where our DFT code's match a calculation with all the electrons."}, "notes": ["A Bader charge is not an oxidation state: in a salt it's usually smaller, and in an alloy it also counts how the atoms share the space.", "Our own script averages the atoms' charges, and gives any maximum of the density on a bond between two like atoms of a non-metal or metalloid to those atoms.", "Electrons between the atoms, as in an electride, count as an atom's unless the density has a maximum there.", "The values leave out spin–orbit coupling."], "caution": "The crystal's structure or ground state is in some doubt; see the notes after the results.", "values": {"mean_charges_e": {"La": 1.35, "Mg": 1.42, "Ir": -2.06}, "mean_basin_volumes_Å3": {"La": 22.4, "Mg": 7.6, "Ir": 31.4}}, "structure": {"cell": {"a": 4.357, "b": 6.084, "c": 8.691}, "sites": [["La", "4i", 0, 0, 0.3019], ["Mg", "2b", 0, 0.5, 0.5], ["Ir", "4g", 0, 0.2638, 0]], "relaxed_in": "r²SCAN", "starting_structure": "a calculated one from the Alexandria database"}, "ground_state": {"method": "r²SCAN", "program": "our DFT code", "energy_above_hull_meV_per_atom": 39, "magnetic_order": "none"}, "notes_on_the_results": {"notes": ["The remaining notes are on the crystal's structure and ground state.", "Another structure of this formula, one from Alexandria in space group C2/c, lies 10 meV per atom below the crystal."]}, "run_times": {"this_property": ["Our DFT code, r²SCAN single point with Bader charges (5 atoms, 768 k-points): 28 s on 4 vCPUs (Intel Xeon)."]}}